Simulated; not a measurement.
{"formula": "Hf4AgIn5", "space_group": "P4/mmm", "property": "Bader charges", "method": {"name": "r²SCAN, with Bader's analysis of the density", "program": "our DFT code", "known_error": "In our tests on over 100 crystals, our DFT code's and VASP's mean charges of an element differed by 0.01 e in the median, and by about 0.3 e at most, in perchlorates, where our DFT code's match a calculation with all the electrons."}, "notes": ["Sites are numbered by element in the order of the structure's list, and are given only where an element's atoms differ by 0.05 e or more.", "A Bader charge is not an oxidation state: in a salt it's usually smaller, and in an alloy it also counts how the atoms share the space.", "Our own script averages the atoms' charges, and gives any maximum of the density on a bond between two like atoms of a non-metal or metalloid to those atoms.", "Electrons between the atoms, as in an electride, count as an atom's unless the density has a maximum there.", "The values leave out spin–orbit coupling."], "values": {"mean_charges_e": {"Hf": 0.79, "Ag": -0.28, "In": -0.58}, "charges_of_unlike_sites_e": {"In1": -0.8, "In2": -0.24, "In3": -0.8}, "mean_basin_volumes_Å3": {"Hf": 18.6, "Ag": 19.6, "In": 23.3}}, "structure": {"cell": {"a": 3.119, "c": 21.61}, "sites": [["Hf", "2g", 0, 0, 0.194], ["Hf", "2g", 0, 0, 0.3979], ["Ag", "1a", 0, 0, 0], ["In", "1d", 0.5, 0.5, 0.5], ["In", "2h", 0.5, 0.5, 0.0937], ["In", "2h", 0.5, 0.5, 0.2963]], "relaxed_in": "r²SCAN", "starting_structure": "a calculated one from the Alexandria database"}, "ground_state": {"method": "r²SCAN", "program": "our DFT code", "energy_above_hull_meV_per_atom": 23, "magnetic_order": "none"}, "run_times": {"this_property": ["Our DFT code, r²SCAN single point with Bader charges (10 atoms, 484 k-points): 38 s on 4 vCPUs (AMD EPYC)."]}}